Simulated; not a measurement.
{"film": "amorphous In–Ga–Zn oxide (In:Ga:Zn = 3:1:2)", "defect": "none", "method": "Plane-wave PAW DFT in VASP 6.6.1, with the potentials In_d, Ga_d_GW, Zn, O and H, at 450 eV, in a periodic amorphous cell of about 72 metal atoms, made self-consistent at the one k-point (¼, ¼, ¼). Each run begins with a rough one in PBEsol, which in a charged cell gives a BRMIX warning, as it starts from neutral atoms. Every run is a single point at a structure that r²SCAN relaxed in our DFT code, in a cell that a learned potential had quenched. r²SCAN and LAK are meta-GGAs, and HSE06 is a screened hybrid. A shift is a core electron's binding energy, as XPS sees it, less its element's mean in the perfect cell. An initial-state shift has no hole, and is that of the depth of r²SCAN's 1s level, for the metals too. A shift with the hole comes from the cost in total energy of taking an electron from one atom's O 1s, In 3d, Ga 2p or Zn 2p shell and out of the cell, while the valence electrons relax, without spin, and the atoms and the other core electrons are held. That cost less the 1s level's depth is set against its mean over eight O, or two atoms of that metal, drawn at random from the perfect cell, and the difference is added to the initial-state shift. So a cell's drawn atoms of one element have the same mean shift in every method, and the methods' agreement on the metals is partly by construction. The crystals were relaxed in r²SCAN in VASP, and then run likewise. In, Ga and Zn count as bonded to O within 2.65, 2.35 and 2.5 Å, and to H within 2.45, 2.2 and 2.25, and H to O within 1.3.", "film's_making": "The film is modelled by 7 cubic, periodic and stoichiometric cells of 168 atoms, with no surface and no hydrogen of their own. A learned potential cooled each from a melt, at 10 K/ps from 1,900 to 700 K, at no pressure. 1 more of this film's cells was dropped for beginning to crystallise. r²SCAN relaxed the cells to zero pressure, though a cube keeps a shear stress of about 1 GPa, and aged them: it put a vacancy (neutral, and +2) or a proton at each O, or a hydride beside each metal atom, relaxed, undid that and relaxed again, and kept any form that was over 0.04 eV lower with no O–O or metal–metal bond. A wider search can still find lower ones. A sputtered or ALD film isn't made so, and its structure may differ.", "known_errors": "An initial-state shift can have the wrong sign beside a defect: in our first 450 or so defects, r²SCAN's hole added 0.4 to 1.0 eV at a hydroxyl, and took 0.3 to 1.0 eV from a metal with trapped electrons, 0.2 ± 0.1 from a hydride's metal and 0.1 ± 0.2 from an O beside a vacancy. Beside a charged defect that was alone, with no free carriers, the shifts would be roughly 0.2 eV higher for each positive charge and lower for each negative one, which can be 100% of them, and that isn't added. The few drawn atoms leave the zero of the shifts with a hole unsure by about 0.04 eV, or 8% of a shift of 0.5 eV. In five defects' cells, a cutoff of 600 eV or four k-points moved r²SCAN's shifts by at most 0.01 eV, or 2% of their mean size. Between gases, such shifts were within about 5% of those of PySCF with all electrons, though each metal had only two or three gases. No larger cell was tried, and no second code has repeated a film.", "lab_check": "Against hydroxyls' measured O 1s shifts in eight crystalline hydroxides and oxyhydroxides, r²SCAN's were 14% (0.16 eV) off on average, mostly too small, which passes our bar of 25%. LAK's and HSE06's were 12% off. In amorphous InGaZnO₄, ZnGa₂O₄ and ZnAl₂O₄, seven separations of O 1s from a metal's line, less the same in that metal's own oxide, were 92% (0.23 eV) off in r²SCAN, which misses that bar, though the sources themselves scatter by 0.1 to 0.3 eV. The shifts of metal–metal bonds in GaSe and InSe had the right sign and were 33% too small, but are too few for a test. No shift at a vacancy or a hydride was checked.", "series": "XPS shifts: perfect cells of amorphous In–Ga–Zn oxide (In:Ga:Zn = 3:1:2)", "cell": {"name": "cell 5", "atoms": "In36 Ga12 Zn24 O96", "side_Å": 13.01, "film's_density_g/cm³": 6.19}, "atoms": [{"line": "In 3d of atom 15", "neighbours": "O at 2.05, 2.06, 2.09, 2.21 and 2.31 Å; nearest metal Zn at 3.14 Å", "initial-state_shift_in_r²SCAN_eV": -0.15, "shift_with_the_hole_eV": {"r²SCAN": -0.14, "LAK": -0.15, "HSE06": -0.15}}, {"line": "In 3d of atom 18", "neighbours": "O at 2.06, 2.11, 2.15, 2.22 and 2.25 Å; nearest metal Zn at 3.21 Å", "initial-state_shift_in_r²SCAN_eV": 0.2, "shift_with_the_hole_eV": {"r²SCAN": 0.18, "LAK": 0.19, "HSE06": 0.19}}, {"line": "Ga 2p of atom 38", "neighbours": "O at 1.83, 1.86, 1.90 and 1.91 Å; nearest metal In at 3.23 Å", "initial-state_shift_in_r²SCAN_eV": -0.07, "shift_with_the_hole_eV": {"r²SCAN": -0.07, "LAK": -0.06, "HSE06": -0.07}}, {"line": "Ga 2p of atom 40", "neighbours": "O at 1.81, 1.85, 1.89 and 1.90 Å; nearest metal In at 3.29 Å", "initial-state_shift_in_r²SCAN_eV": -0.01, "shift_with_the_hole_eV": {"r²SCAN": -0.02, "LAK": -0.03, "HSE06": -0.02}}, {"line": "Zn 2p of atom 48", "neighbours": "O at 1.87, 1.97, 1.98 and 2.01 Å; nearest metal Zn at 2.85 Å", "initial-state_shift_in_r²SCAN_eV": -0.06, "shift_with_the_hole_eV": {"r²SCAN": 0.01, "LAK": 0.01, "HSE06": 0.01}}, {"line": "Zn 2p of atom 70", "neighbours": "O at 1.91, 1.92, 1.96 and 2.02 Å; nearest metal In at 3.08 Å", "initial-state_shift_in_r²SCAN_eV": -0.2, "shift_with_the_hole_eV": {"r²SCAN": -0.27, "LAK": -0.28, "HSE06": -0.28}}, {"line": "O 1s of atom 73", "neighbours_(and_how_many_O_each_metal_has)": "Ga at 1.82 Å (4 O), Ga at 1.85 Å (4 O), In at 2.17 Å (5 O)", "initial-state_shift_in_r²SCAN_eV": 0.58, "shift_with_the_hole_eV": {"r²SCAN": 0.86, "LAK": 0.89, "HSE06": 0.9}}, {"line": "O 1s of atom 76", "neighbours_(and_how_many_O_each_metal_has)": "Zn at 1.91 Å (4 O), In at 2.04 Å (5 O), In at 2.11 Å (5 O)", "initial-state_shift_in_r²SCAN_eV": -0.35, "shift_with_the_hole_eV": {"r²SCAN": -0.4, "LAK": -0.41, "HSE06": -0.41}}, {"line": "O 1s of atom 106", "neighbours_(and_how_many_O_each_metal_has)": "Ga at 1.86 Å (4 O), In at 2.09 Å (5 O), In at 2.13 Å (5 O)", "initial-state_shift_in_r²SCAN_eV": 0.08, "shift_with_the_hole_eV": {"r²SCAN": 0.12, "LAK": 0.14, "HSE06": 0.15}}, {"line": "O 1s of atom 114", "neighbours_(and_how_many_O_each_metal_has)": "Ga at 1.87 Å (4 O), Zn at 1.97 Å (4 O), In at 2.13 Å (5 O)", "initial-state_shift_in_r²SCAN_eV": -0.15, "shift_with_the_hole_eV": {"r²SCAN": -0.14, "LAK": -0.15, "HSE06": -0.17}}, {"line": "O 1s of atom 122", "neighbours_(and_how_many_O_each_metal_has)": "Ga at 1.84 Å (4 O), Zn at 2.00 Å (4 O), In at 2.25 Å (6 O)", "initial-state_shift_in_r²SCAN_eV": 0.02, "shift_with_the_hole_eV": {"r²SCAN": -0.03, "LAK": -0.01, "HSE06": -0.05}}, {"line": "O 1s of atom 160", "neighbours_(and_how_many_O_each_metal_has)": "Zn at 2.02 Å (4 O), In at 2.10 Å (5 O), In at 2.17 Å (5 O), Zn at 2.39 Å (5 O)", "initial-state_shift_in_r²SCAN_eV": -0.31, "shift_with_the_hole_eV": {"r²SCAN": -0.6, "LAK": -0.61, "HSE06": -0.6}}, {"line": "O 1s of atom 163", "neighbours_(and_how_many_O_each_metal_has)": "Ga at 1.88 Å (4 O), Zn at 1.94 Å (4 O), In at 2.13 Å (5 O), In at 2.39 Å (6 O)", "initial-state_shift_in_r²SCAN_eV": 0.09, "shift_with_the_hole_eV": {"r²SCAN": 0.18, "LAK": 0.16, "HSE06": 0.19}}, {"line": "O 1s of atom 166", "neighbours_(and_how_many_O_each_metal_has)": "Zn at 1.91 Å (4 O), Zn at 1.92 Å (4 O), In at 2.07 Å (5 O)", "initial-state_shift_in_r²SCAN_eV": -0.33, "shift_with_the_hole_eV": {"r²SCAN": -0.36, "LAK": -0.38, "HSE06": -0.39}}], "initial-state_shifts_of_all_its_atoms_in_r²SCAN_eV": {"In": {"atoms": 36, "standard_deviation": 0.24, "least": -0.66, "most": 0.41, "mean_by_neighbours,_where_three_or_more_have_them": {"the 4 with 4 O": 0.07, "the 20 with 5 O": 0.05, "the 12 with 6 O": -0.11}}, "Ga": {"atoms": 12, "standard_deviation": 0.22, "least": -0.3, "most": 0.51, "mean_by_neighbours,_where_three_or_more_have_them": {"the 10 with 4 O": -0.01}}, "Zn": {"atoms": 24, "standard_deviation": 0.26, "least": -0.69, "most": 0.63, "mean_by_neighbours,_where_three_or_more_have_them": {"the 20 with 4 O": 0.04, "the 3 with 5 O": -0.13}}, "O": {"atoms": 96, "standard_deviation": 0.31, "least": -0.71, "most": 0.76, "mean_by_neighbours,_where_three_or_more_have_them": {"the 11 with In2Ga": -0.02, "the 7 with In2GaZn": 0.15, "the 7 with In2Zn": -0.16, "the 11 with In2Zn2": 0.08, "the 8 with In3": -0.29, "the 4 with In3Ga": 0.4, "the 13 with In3Zn": -0.03, "the 3 with In4": 0.41, "the 13 with InGaZn": -0.16, "the 6 with InGaZn2": 0.07, "the 4 with InZn2": -0.23, "the 3 with InZn3": -0.03}}}, "mean_binding_energy_of_O_1s_less_a_metal_line's,_less_the_same_in_its_crystalline_oxide_eV": {"In 3d, against In₂O₃": {"r²SCAN": 0.12, "LAK": 0.12, "HSE06": 0.09}, "Ga 2p, against β-Ga₂O₃": {"r²SCAN": -0.32, "LAK": -0.3, "HSE06": -0.33}, "Zn 2p, against ZnO": {"r²SCAN": -0.31, "LAK": -0.25, "HSE06": -0.28}}, "mean_seconds_for_one_hole_on_16_vCPUs,_with_the_last_two_starting_from_r²SCAN's_orbitals": {"the start in PBEsol": 263, "r²SCAN": 455, "LAK": 623, "HSE06": 2919}, "run_times": ["r²SCAN ground state, with core levels and field gradients, in VASP (168 atoms): 627 s on 16 vCPUs (AMD EPYC).", "single points with a core hole in r²SCAN, then LAK, then HSE06, in VASP, 14 runs (168 atoms): 3,505 to 5,227 s each on 16 vCPUs (AMD EPYC, Intel Xeon).", "LAK ground state, with core levels and field gradients, in VASP (168 atoms): 633 s on 16 vCPUs (Intel Xeon).", "HSE06 ground state, with core levels and field gradients, in VASP (168 atoms): 3,253 s on 16 vCPUs (AMD EPYC)."]}